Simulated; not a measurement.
{"formula": "ZrSe2", "space_group": "P2_1/m", "property": "spin–orbit splittings at the band edges", "method": {"name": "r²SCAN with spin–orbit coupling", "program": "dft", "known_error": "In our tests on 11 semiconductors with no atom heavier than tellurium, r²SCAN's split-off energies were typically 5% under the measured ones (in Carrier and Wei, arXiv:cond-mat/0403409), while its gaps are usually too narrow, and its spin splittings have had only one test against measurement (Sakano et al., arXiv:1205.3005)."}, "notes": ["The bands, and so the gap, were made self-consistent with spin–orbit coupling, with no atom moved.", "The crystal has an inversion, which with time reversal keeps every level twofold, so no band's spins are split.", "Coordinates of k are in the reciprocal axes of the conventional cell."], "values": {"r²SCAN_gap_without_the_coupling_eV": 0.9, "r²SCAN_gap_with_the_coupling_eV": 0.88, "valence_top_at": "Γ", "conduction_bottom_at": "zone-boundary point k = (0.5, 0, 0)", "valence_spin_splitting_meV": 0, "valence_spin_splitting_coefficient_α_eV_Å": 0, "conduction_spin_splitting_meV": 0, "conduction_spin_splitting_coefficient_α_eV_Å": 0}, "measured": ["Measured on ZrSe2 (phase not stated): band gap 1.2 eV (single crystal, 298 K, indirect, E perpendicular to c, optical transmission).", "Measured on ZrSe2 (1T, P-3m1): band gap 1.1 eV.", "Measured on ZrSe2 (1T, P-3m1): band gap 1.2 eV."], "structure": {"cell": {"a": 5.414, "b": 3.97, "c": 6.935, "beta": 107.93}, "sites": [["Zr", "2e", 0.1346, 0.25, 0.2737], ["Se", "2e", 0.7232, 0.25, 0.4308], ["Se", "2e", 0.7281, 0.25, 0.9352]], "relaxed_in": "r²SCAN", "starting_structure": "a calculated one from the Alexandria database"}, "ground_state": {"method": "r²SCAN", "program": "dft", "energy_above_hull_meV_per_atom": 72, "magnetic_order": "none"}, "notes_on_the_results": {"notes": ["Without the coupling, neither edge is a threefold level that lies clear of the other bands, so no split-off energy is given.", "The remaining notes are on the crystal's structure and ground state.", "The crystal lies 72 meV per atom above another structure of this formula, one from the Materials Project in space group P-3m1.", "At its size, the gap in r²SCAN is typically 20 to 40% too narrow, by our tests, and can be under half the real one."]}, "run_times": {"this_property": ["r²SCAN+SOC single point with band energies (6 atoms, 100 k-points, with a search for the band edges over many further k-points): 10 s on 16 vCPUs (AMD EPYC)."]}}